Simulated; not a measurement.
{"material": "amorphous Sr₃₁B₂₈Al₂₃Si₁₈ oxynitride with 42% N", "nominal_atomic_percent": {"Al": 10.52, "B": 12.81, "N": 22.79, "O": 31.47, "Si": 8.23, "Sr": 14.18}, "how_its_cells_were_made": "The learned potential PET-MAD-S 1.6 cooled 6 melts of about 98 atoms (starting temperature 3600 to 4300 K) at 100 to 120 K/ps, with its pressure corrected to DFT's, to 45% of their starting temperature, and then to 300 K in a few ps. VASP, in r²SCAN+rVV10 without spin, then relaxed each glass's atoms and volume at 0 K. Springs kept the hot anions from pairing. So fast a quench leaves more disorder than a real glass has, and the composition may really crystallise or unmix.", "caution": "Some of these results are doubtful; see the notes after them.", "cell": "Number 4 of 6. One cell's values scatter about the glass's.", "atoms_in_the_cell": {"Al": 10, "B": 12, "N": 22, "O": 30, "Si": 8, "Sr": 14}, "structure": {"method": "A learned potential's quench, last relaxed in r²SCAN+rVV10 by our DFT code.", "cubic_cell_side_angstrom": 10.887, "positions_angstrom": {"Al": [[9.32, 2.89, 1.4], [10.15, 9.67, 3.38], [5.8, 8.87, 6.22], [3.86, 7.48, 3.95], [3.17, 10.38, 7.82], [9.04, 7.87, 7.42], [8.77, 6.06, 2.11], [7.91, 5.81, 9.53], [5.64, 5.86, 0.0], [4.77, 5.85, 5.92]], "B": [[4.52, 1.35, 8.8], [0.17, 8.0, 1.42], [0.8, 3.23, 3.17], [4.57, 3.76, 0.5], [7.26, 4.69, 1.12], [9.1, 0.35, 2.08], [1.61, 8.16, 8.04], [7.12, 1.16, 2.65], [10.25, 1.67, 4.06], [7.02, 0.74, 9.36], [3.04, 4.53, 9.58], [7.92, 2.13, 4.37]], "N": [[10.07, 0.59, 3.1], [8.2, 1.22, 8.71], [8.32, 4.27, 2.0], [3.25, 9.49, 0.63], [4.08, 4.76, 10.38], [0.63, 2.29, 4.22], [5.88, 4.23, 0.98], [3.73, 5.66, 4.41], [7.49, 8.2, 6.37], [7.52, 6.09, 0.57], [6.7, 1.95, 3.84], [2.1, 9.28, 8.87], [9.12, 2.17, 4.92], [10.32, 6.83, 1.65], [8.18, 1.44, 1.76], [5.0, 8.59, 2.8], [8.36, 4.18, 8.84], [1.68, 6.82, 8.47], [5.76, 1.52, 9.2], [3.26, 1.24, 8.4], [2.0, 4.23, 8.82], [1.47, 4.93, 6.06]], "O": [[2.57, 8.66, 4.45], [6.47, 10.79, 2.46], [3.33, 3.09, 5.19], [1.08, 0.04, 0.01], [9.77, 9.37, 7.84], [3.83, 2.68, 0.82], [0.17, 3.13, 1.91], [4.88, 7.57, 5.55], [6.2, 6.11, 9.2], [10.41, 2.57, 8.04], [1.38, 8.37, 6.69], [6.14, 4.77, 5.97], [1.63, 4.34, 3.38], [0.33, 9.95, 4.86], [9.59, 6.91, 5.85], [6.97, 10.5, 10.18], [4.1, 0.32, 3.34], [8.81, 8.93, 4.17], [9.77, 2.57, 10.58], [7.96, 6.55, 3.72], [4.91, 7.4, 0.41], [5.88, 10.12, 4.97], [2.48, 10.72, 6.2], [4.75, 9.59, 7.49], [2.94, 7.18, 2.29], [0.53, 8.86, 2.45], [3.83, 5.62, 7.4], [0.7, 8.32, 0.12], [9.12, 9.96, 1.59], [9.07, 6.93, 8.9]], "Si": [[9.09, 2.66, 9.03], [5.28, 10.11, 3.45], [3.9, 8.19, 1.48], [2.58, 4.47, 4.78], [8.34, 7.6, 4.97], [2.15, 5.47, 7.53], [1.84, 9.52, 10.58], [1.69, 9.45, 5.54]], "Sr": [[0.12, 6.01, 10.17], [9.62, 10.4, 9.96], [8.78, 10.79, 6.37], [0.89, 6.75, 3.89], [1.82, 0.16, 2.63], [4.23, 7.6, 8.91], [4.95, 0.6, 0.59], [6.01, 4.42, 3.6], [7.13, 8.69, 1.1], [4.66, 1.29, 5.52], [5.92, 3.92, 8.17], [1.48, 2.26, 6.69], [1.35, 2.34, 10.45], [9.6, 4.43, 6.47]]}}, "density": {"method": "The volume that VASP's r²SCAN+rVV10 gave after the learned potential's quench.", "known_error": "It was 4% from the measured density (root mean square) in 45 oxide glasses and dense films.", "g_per_cm3": 3.4}, "thermal_conductivity": {"method": "Calculated by the harmonic theory of Allen and Feldman, in r²SCAN+rVV10 without spin, by our plane-wave PAW DFT code. That relaxed the cell's atoms again at its volume, to 0.003 eV/Å, and found its force constants by perturbation theory, at 500 eV and Γ. They were interpolated to 4×4×4 wavevectors, with the long-ranged forces of the Born charges. A mode's diffusivity sums its couplings to the others by the heat flux, and we gave that sum's delta function a Gaussian's standard deviation of 1.5 meV, which is four spacings of the lower half of the modes. The modes have Bose–Einstein statistics, and the structure is frozen at every temperature. Anharmonicity, the long free paths of sound waves, any electrons' heat and a film's interfaces are left out.", "known_error": "It usually reads low, and it failed its check on films. For about 55 bulk oxide glasses at room temperature, it gave a median 0.8 of the measured value, and 0.65 to 1.1 for eight in ten. About a quarter of those were measured as diffusivities, which we multiplied by our own heat capacities. For 19 oxide and nitride films the median was 0.8 too, but that range was 0.5 to 1.6, and it predicted the changes between one laboratory's films no better than assuming none. In–Zn and In–Ga–Zn oxides read 0.45 to 0.75, and no oxide of Hf or Zr could be checked. Other temperatures are nearly unchecked, and the cold values can be much lower still, as Si₃N₄'s was at 100 K.", "cautions": ["Some of these results are doubtful; see the notes after them."], "at_300_k_w_per_m_k": 0.66, "along_x_y_and_z_at_300_k_w_per_m_k": [0.627, 0.628, 0.725], "by_temperature_w_per_m_k": {"100 K": 0.359, "150 K": 0.476, "200 K": 0.558, "250 K": 0.617, "300 K": 0.66, "400 K": 0.717, "500 K": 0.752, "600 K": 0.774}, "notes_on_the_results": {"cautions": ["In this cell, some interpolated modes away from Γ are imaginary, and are left out."]}}, "dielectric_response": {"method": "Perturbation theory in r²SCAN+rVV10 by our DFT code, on a shifted 2×2×2 mesh, with the ions' part from the harmonic modes at Γ. One soft mode can dominate that part in a cell.", "known_error": "These weren't themselves checked against measurements. In 356 oxide cells both constants were a median 2% above those of a method in VASP, whose static constant erred by about 25% against measured oxides. That one was 1.6 to 1.8 times too high for five of nine films with much La or Zr, and only 0.4 to 0.6 of the four highest measured constants, those of Nb₂O₅, SrTa₂O₆, LaLuO₃ and a bismuth borate.", "electronic_dielectric_constant": 3.22, "static_dielectric_constant": 13.7, "mean_born_charges_e": {"Al": 2.55, "B": 1.86, "N": -2.18, "O": -1.95, "Si": 3.04, "Sr": 2.47}}, "notes_on_the_results": {"caution": ["In this cell, as last relaxed in r²SCAN+rVV10 by our DFT code, boron has only two neighbours within 2 Å at 3 of 12 sites. The learned potential's fast quench often leaves such atoms, which a real glass needn't have. In r²SCAN+rVV10, cells with them typically have a harmonic mode at 1,800 to 2,100 cm⁻¹, which cells without them lack."]}, "run_times": ["r²SCAN+rVV10 relaxation, perturbation theory with a field and Allen–Feldman sums in our DFT code (96 atoms): 559 s on 16 vCPUs (Intel Xeon)."]}